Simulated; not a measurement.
{"property": "binding energies and charge levels of a defect pair", "host": "zinc-blende AlAs", "formula": "AlAs", "space_group": "F-43m", "defect": "Be on a site of Al next to C on a site of As", "symbol": "Be_Al–C_As", "method": "The defects' values and the gaps are calculated by DFT, and not measured. The main ones are the hybrid HSE06's, with r²SCAN's beside them where those were obtained. The program is the DFT code, a plane-wave PAW code, at 420 eV, with one mean-value k-point in each supercell. In every functional the cell is held at r²SCAN's lattice, and the host's sites and the distances between them are r²SCAN's. At each charge r²SCAN relaxed many starts in the small cell (sites, bonds made or broken, spins and random moves), and the best of those in the main cell. HSE06 then relaxed the best few at the charges that might be stable, with further starts where a carrier might settle on one atom. In the main cell the lowest states' energies add r²SCAN's change from that k-point to a 2×2×2 mesh. Charged cells have Kumagai and Oba's correction (Phys. Rev. B 89, 195205), by our own code, with the static permittivity. Band edges are the perfect crystal's in the same functional, a hybrid's from a coarse mesh plus r²SCAN's change to a fine one, and they aren't shifted to the measured gap. As a check of the size, r²SCAN's lowest structures were relaxed again in the large cell. There is no spin–orbit coupling, dispersion term or vibrational energy. Each run's spin is collinear and fixed. Open shells with no net spin were tried only on dangling bonds in a covalent crystal, or where some moments had turned over by themselves. Holes on separate anions were mostly tried only with parallel spins, so their net spin is undecided.", "known_error": "Against 60 measured levels of pairs, most of them in Si and none a deep one in an oxide, this method's HSE06 missed by 0.09 eV on average and by at most 0.42, so close levels or spins may be in the wrong order, and 14 of the 60 came out metastable or at or beyond a band's edge. Against 18 measured binding energies HSE06 missed by 0.21 eV on average and by at most 0.74, nearly always binding too strongly. Other functionals' values weren't checked against measurements. Levels in wide-gap oxides and nitrides are probably less sure, since they move with the share of exact exchange. The large cell moved about 95% of r²SCAN's levels and bindings by 0.09 eV or less, though it tends to move a layered host's further. Searching 61 defects again, with three times the random moves, found a lower state in HSE06 for 5 of them, by 0.2 to 0.5 eV, and at 7 of 183 stable charges.", "definitions": "The two parts are nearest neighbours of their kinds of site, and an interstitial lies beside its partner or on an atom beside it. A binding energy is the separate parts' energy less the pair's, so it's positive where they attract. At a fixed charge the parts share it in the cheapest way that their counted states allow, which may leave a hole (h⁺) or an electron (e⁻) to the crystal. At a given Fermi level each has its own stable charge, and electrons come and go at that level. A neutral defect is the lowest of its neutral state and its charged ones with their carriers given to the crystal, at the band's edge or self-trapped. Each charge has the lowest sites, shape and spin that were found for it, so a level may join states on unlike sites. Levels are thermodynamic. Stable charges, structures and unlabelled values are HSE06's. A level at or just beyond an edge is of a localised state, and may lie inside the real gap, above all where HSE06's is too narrow. Another functional's values are for the same charges, from its own valence band, and may lie outside its own gap. They're left out where no such state was obtained in it, or its lowest isn't counted. A state isn't counted if a carrier has over 30% of its weight spread on the far half of the atoms, so shallow, hydrogen-like levels are missing, and such a donor or acceptor shows as charged across the gap. Nor is one in which the host breaks down at an extreme charge, by joining its anions with more holes than the parts bring or by further atoms leaving their sites, though most that have a milder charge's shape do count, as do most pairs with v_O at +2. Such states weren't searched in full. A state's energy is its cell's less the perfect cell's, with its electrons exchanged at the valence band's top and no reservoir for its atoms. Its nearest atoms are in Å from its middle. An atom's moment is the spin in its share of the cell, which can be a neighbour's dangling bond's. A small v is a vacancy.", "notes_with_values_in_HSE06_unless_they_name_another_method": ["Some of these results are doubtful; see the notes after them."], "band_gap_eV": {"HSE06": 2.09, "r2SCAN": 1.82}, "binding_energies": {"at_fixed_charge": [{"reaction": "Be_Al(-1) + C_As(-1) + 2 h⁺ → Be_Al–C_As(0)", "binding_eV": {"HSE06": -0.24}}, {"reaction": "Be_Al(-1) + C_As(-1) + h⁺ → Be_Al–C_As(-1)", "binding_eV": {"HSE06": -0.35}}, {"reaction": "Be_Al(-1) + C_As(-1) → Be_Al–C_As(-2)", "binding_eV": {"HSE06": -0.79, "r2SCAN": -0.77, "r2SCAN_in_the_large_cell": -0.76}}], "by_fermi_level_in_HSE06": [{"fermi_level": "the valence band's top", "reaction": "Be_Al(-1) + C_As(-1) → Be_Al–C_As(0) + 2 e⁻", "binding_eV": {"HSE06": -0.24}}, {"fermi_level": "mid-gap", "reaction": "Be_Al(-1) + C_As(-1) → Be_Al–C_As(-2)", "binding_eV": {"HSE06": -0.79}}, {"fermi_level": "the conduction band's bottom", "reaction": "Be_Al(-1) + C_As(-1) → Be_Al–C_As(-2)", "binding_eV": {"HSE06": -0.79}}], "between_neutral_defects_in_HSE06": {"binding_eV": {"HSE06": -0.24}, "with_their_carriers_in_the_crystal": ["Be_Al(-1)", "C_As(-1)"]}, "further_apart_in_r2SCAN": {"charge": -2, "about": "Some pairings beyond nearest neighbours, on the nearest pair's kinds of site, each relaxed once at its spin, with no search. A negative energy means that it's bound more strongly.", "pairings": [{"sites_apart_Å": 4.71, "energy_above_the_nearest_pair_eV": {"r2SCAN": -0.45}}]}}, "stable_charges_in_HSE06": [0, -1, -2], "charge_transition_levels": [{"transition": "(0/-1)", "above_valence_band_eV": {"HSE06": 0.11}, "below_conduction_band_in_HSE06_eV": 1.98}, {"transition": "(-1/-2)", "above_valence_band_eV": {"HSE06": 0.44, "r2SCAN": 0.32, "r2SCAN_in_the_large_cell": 0.31}, "below_conduction_band_in_HSE06_eV": 1.65}], "parts_alone": {"Be_Al": {"stable_charges_in_HSE06": [-1], "charge_transition_levels": []}, "C_As": {"stable_charges_in_HSE06": [-1], "charge_transition_levels": []}}, "states": [{"method": "HSE06", "charge": 0, "stable_for_fermi_levels_eV": [0.0, 0.11], "net_spin_μB": 0, "structure": "One Be lies 0.64 Å from a 4-fold site of Al, with 1 C at 1.78 Å, 3 As at 2.38 to 2.68 Å and 1 Al at 3.04 Å. One C lies on a 4-fold site of As, with 1 Be at 1.78 Å and 3 Al at 2.00 to 2.01 Å. Those two atoms are 1.78 Å apart.", "energy_eV": {"HSE06": 5056.601}, "of_which_Kumagai_Oba_correction_eV": 0, "nearest_atoms": ["Be -0.50 0.57 0.48", "C 0.50 -0.57 -0.48", "Al 1.67 -1.72 0.66", "Al -0.63 -1.73 -1.66", "Al 1.67 0.56 -1.66", "As -2.14 2.04 -0.40", "As 0.41 2.03 2.20", "As -2.19 -0.51 2.25"], "next_state_found": {"method": "HSE06", "higher_by_eV": {"HSE06": 0.03}, "net_spin_μB": 0, "structure": "One Be lies 0.55 Å from a 4-fold site of Al, with 3 As at 2.21 Å. One C lies 0.62 Å from a 4-fold site of As, with 3 Al at 2.01 Å. Those two atoms are 3.63 Å apart."}}, {"method": "HSE06, with r²SCAN's change to the finer mesh in its energy", "charge": -1, "stable_for_fermi_levels_eV": [0.11, 0.44], "net_spin_μB": 1, "structure": "One Be lies 0.75 Å from a 4-fold site of Al, with 1 C at 1.76 Å, 2 As at 2.37 Å and 1 Al at 2.94 Å. One C lies on a 4-fold site of As, with 1 Be at 1.76 Å and 3 Al at 2.00 Å. Those two atoms are 1.76 Å apart. Its largest moments, in μB, are 0.55 on As.", "energy_eV": {"HSE06": 5056.711}, "of_which_Kumagai_Oba_correction_eV": 0.181, "nearest_atoms": ["Be -0.45 0.61 0.45", "C 0.45 -0.61 -0.45", "Al -0.70 -1.77 -1.60", "Al 1.60 -1.77 0.71", "Al 1.63 0.50 -1.63", "As -2.22 1.97 -0.35", "As 0.35 1.96 2.23", "As -2.44 -0.70 2.44"], "next_state_found": {"method": "HSE06, with r²SCAN's change to the finer mesh in its energy", "higher_by_eV": {"HSE06": 0.04}, "net_spin_μB": 1, "structure": "One Be lies 0.49 Å from a 4-fold site of Al, with 3 As at 2.22 Å. One C lies 0.49 Å from a 4-fold site of As, with 3 Al at 1.98 Å. Those two atoms are 3.44 Å apart. Its largest moments, in μB, are 0.75 on C."}}, {"method": "HSE06, with r²SCAN's change to the finer mesh in its energy", "charge": -2, "stable_for_fermi_levels_eV": [0.44, 2.09], "net_spin_μB": 0, "structure": "One Be lies 0.55 Å from a 4-fold site of Al, with 1 C at 1.83 Å, 3 As at 2.44 Å and 3 Al at 3.14 Å. One C lies on a 4-fold site of As, with 1 Be at 1.83 Å and 3 Al at 1.99 Å. Those two atoms are 1.83 Å apart.", "energy_eV": {"HSE06": 5057.152}, "of_which_Kumagai_Oba_correction_eV": 0.576, "nearest_atoms": ["Be 0.53 0.53 -0.53", "C -0.53 -0.53 0.53", "Al -1.69 -1.69 -0.60", "Al -1.69 0.60 1.69", "Al 0.60 -1.69 1.69", "As 2.10 2.10 0.48", "As 2.10 -0.48 -2.10", "As -0.48 2.10 -2.10"]}], "search": {"charges_tried": [-4, -3, -2, -1, 0, 1, 2], "r2SCAN_relaxations_in_the_small_cell": 307, "r2SCAN_relaxations_in_the_main_cell": 19, "HSE06_relaxations": 8}, "host_crystal": {"lattice": "relaxed in r²SCAN", "primitive_cell_Å": ["2.8390 -2.8390 0.0000", "-2.8390 0.0000 -2.8389", "2.8390 2.8390 0.0000"], "atoms_Å": ["Al 0.0000 0.0000 0.0000", "As 1.4195 -1.4195 -1.4195"], "static_permittivity_in_r2SCAN_xx_yy_zz": [10.2, 10.2, 10.2], "supercells": {"small": {"atoms": 64, "nearest_image_Å": 11.4}, "main": {"atoms": 216, "nearest_image_Å": 17.0, "matrix": [[-3, -6, -3], [-3, 0, 3], [-3, 0, -3]], "k_point": [0.23, -0.23, -0.25]}, "large": {"atoms": 512, "nearest_image_Å": 22.7}}}, "notes_on_the_results": {"notes_with_values_in_HSE06_unless_they_name_another_method": ["Be_Al–C_As(0) is at one k-point alone, with no change to the finer mesh."]}, "run_times": ["search of many r²SCAN relaxations, four at a time, in the small cell, 11 runs (64 atoms): 402 to 2,495 s each on 16 vCPUs (AMD EPYC).", "r²SCAN relaxation, in the main cell, 21 runs: 5 to 12 s each on one H100.", "HSE06 band edges, in the primitive cell (2 atoms): 7 s on 32 vCPUs (AMD EPYC).", "r²SCAN band edges, in the primitive cell, 2 runs (2 atoms): 5 to 24 s each on 32 vCPUs (AMD EPYC).", "HSE06 relaxation, in the main cell, 9 runs: 11 to 51 s each on one H100.", "r²SCAN single point, in the main cell on 2×2×2 k-points, 17 runs: 8 to 19 s each on one H100.", "r²SCAN single point, in the main cell, 5 runs: 4 to 7 s each on one H100.", "r²SCAN relaxation, in the large cell, 4 runs: 11 to 34 s each on one H100."]}